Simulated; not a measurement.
{"title": "On GaN(0001), with three Cl for every four top Ga atoms, one Ga atom takes 2 CH₃COO in exchange for the surface's halide", "sort": "ligand exchange", "process": "A model of a step in thermal atomic layer etching. Materials and reagents are varied systematically, so this pair needn't be a known or workable etch.", "surface": "GaN(0001), with three Cl for every four top Ga atoms. The reacting atom is one of the top Ga atoms, chosen for its bonds to Cl. It starts with 3 N and 2 Cl as neighbours, of which no Cl is terminal.", "notation": "Each energy is that of its equation's right side less the left, so it's negative where energy is released. What isn't in square brackets is a gas.", "series": [{"series": "On chlorides, heavier halides and chlorinated surfaces, a metal atom takes 2 CH₃COO in exchange for the surface's halide", "what_changes": "the surface", "here": "GaN(0001), with three Cl for every four top Ga atoms"}, {"series": "On GaN(0001), with three Cl for every four top Ga atoms, one Ga atom takes 2 of an anionic ligand in exchange for the surface's halide", "what_changes": "the ligand", "here": "CH₃COO"}, {"series": "On GaN(0001), with three Cl for every four top Ga atoms, one Ga atom takes one CH₃COO after another", "what_changes": "their number", "here": 2}], "method": {"slab": "The slab was cut from the bulk crystal, with 4 bilayers, and H on three in four of the back's N atoms, which fills its bands. The lowest 2 bilayers and those H are held. For this record DFT relaxed all but the 57 held atoms of the slab's 114 (Ga₄₈N₄₈H₉Cl₉), in a periodic cell of 11.01 by 11.01 Å at 120° (1.05 nm²) that is 32.5 Å high.", "dft": "Plane-wave PAW DFT in our DFT code, with a cutoff of 570 eV (around which the plane waves fade out), a 2×2 mesh of k-points shifted from Γ by 0.5 and 0.5 of a step, Gaussian smearing of 0.02 eV and a dipole correction. Each gas is one molecule in a box, at the same cutoff. Structures were converged on r²SCAN+rVV10's own forces, to 0.03 eV/Å unless a doubt says otherwise, by our optimiser, in which a learned potential only chooses the next point. Each energy is then a single point with a search for lower electronic states, magnetic ones included. The values in HSE06-D3(BJ), rev-vdW-DF2, RPBE and ωB97M-V are such single points on r²SCAN+rVV10's structures, and not those methods' own minima or saddles. RPBE has no dispersion term, so can put a state that dispersion binds, as it does a large adsorbed molecule, far too high.", "search": "Each changed surface was searched with the potential PET-MAD-S 1.6, learned from r²SCAN without spin, with D3(BJ) added, in 144 to 816 relaxations from random starts, short hot dynamics, ligands placed anew and hops of anions. Only forms in which every ligand is whole and bonded to the reacting atom, and no other metal atom has moved by over 1.6 Å, were counted. Those counts include a deeper search, from new starts and with more moves of anions, for the surface with 2 CH₃COO on its Ga atom and 2 Cl fewer. Molecules' shapes and spins were searched with the learned potential OrbMol-v2. DFT relaxed the lowest one or few of each, and its own lowest is given. A lower form may exist."}, "known_errors": ["This sort missed our check against the temperatures at which chlorosilanes and TiCl₄ begin to etch fluoride powders, which tests only an order. Over 17 cases, the energy of an atom's whole removal from one flat face in r²SCAN+rVV10 put 28 of 38 like pairs (74%) in the measured order, where the mark was 75% and chance gives 50%. Those cases rest on seven slabs, and no other ligand or sort of surface was tested.", "A search with twice the effort and another seed led DFT to a form of one of the changed surfaces over 0.1 eV lower in 11 of 46 repeated cases (by up to 1.33 eV). Those repeats were made without any deeper search. On halides, slabs with 1.5 to 2.1 times the atoms changed 12 cases' energies by 0.076 eV on average (2.1% of their mean size), and by at most 0.22. VASP, on the same structures and where it found the same total moments, changed 26 cases' energies by 0.035 eV on average (1.3% of their mean size), and by at most 0.18. A finer k-mesh changed 24 cases' energies by 0.007 eV on average (0.2% of their mean size), and by at most 0.08.", "With two or more ligands on the atom, one search alone can miss a far lower form. ", "Molecules and crystals passed our check of the changes between like cases, against measured or tabulated enthalpies, which include the vibrations that these energies lack. r²SCAN+rVV10's mean errors, with their shares of the enthalpies' mean size, were 0.17 eV (5%) for 19 sublimations of halides, 0.10 eV (9%) for 13 gaseous dimers and adducts, 0.31 eV (33%) for 9 gas reactions that each exchange two to four F for Cl (half of it from InF₃ alone) and 0.33 eV (35%) for 4 reactions that form gaseous acetylacetonates. In the first two groups its values mostly lie above the enthalpies. On r²SCAN+rVV10's structures the four shares were 4, 8, 50 and 52% in HSE06-D3(BJ); 11, 10, 39 and 46% in rev-vdW-DF2; 43, 42, 41 and 53% in RPBE; 4, 5, 35 and 24% in ωB97M-V.", "Energies are electronic ones, extrapolated to no smearing, with no zero-point, thermal or entropy terms and no spin–orbit coupling. They hold for this slab and coverage, and the slab's size wasn't varied for this case.", "These are differences between minima. No barrier was calculated, nor any decomposition of the ligands, and each gas is the one written molecule, though some would condense or form larger ones."], "doubts": ["The slab is undoped, so the field of the crystal's spontaneous polarisation isn't screened by carriers."], "values": [{"quantity": "energy to take up the last ligand from its acid", "definition": "[the surface with 1 CH₃COO on its Ga atom and 1 Cl fewer] + CH₃COOH → [the surface with 2 CH₃COO on its Ga atom and 2 Cl fewer] + HCl", "eV": {"r²SCAN+rVV10": 3.06, "HSE06-D3(BJ)": 3.29, "rev-vdW-DF2": 2.99, "RPBE": 2.53, "ωB97M-V": 3.21}, "agreement": "The 4 methods with dispersion agree on the sign, and span 0.30 eV, or 10% of r²SCAN+rVV10's value. RPBE, without dispersion, has the same sign as r²SCAN+rVV10."}], "notes": ["With 1 CH₃COO, 1 of the surface's own Cl has gone to a new site, and that state's energy includes this, on which the methods can differ much.", "In the search for the surface with 2 CH₃COO on its Ga atom and 2 Cl fewer, the learned potential met a form 3.95 eV below its own lowest, in which a ligand was no longer bonded to the reacting atom, and which DFT didn't calculate. That form was passed over, so the state may be metastable.", "With 2 CH₃COO, the Ga atom has moved 3.1 Å from its site, and is already partly removed, with no bond left to the N of the crystal."], "states": {"about": "All of these are r²SCAN+rVV10's, unless a key names another method. An atom's number is its place in the cell, and a bonded neighbour is any atom within about 1.3 times the sum of the covalent radii. A slab's gap and edges are those of the whole thin slab at its k-points, surface states and underside included, so they aren't the material's own. Those points omit Γ, so they can overstate even the slab's gap, and serve only to compare states. The dipole is the whole cell's, and is positive where its positive end is on top. Numbers differ from state to state. Positions are those of the reacting atom, its ligands and their bonded neighbours, or of the atoms around a vacancy, with the vacuum along +z.", "each": [{"state": "the starting surface", "formula": "Ga₄₈N₄₈H₉Cl₉", "bonded_neighbours_Å": {"Ga90": "N74 1.95, N78 1.97, N81 1.98, Cl111 2.58, Cl107 2.64"}, "bonds_that_tie_it_to_the_surface_Å": {"Ga90": [1.95, 1.97, 1.98, 2.58, 2.64]}, "bader_charges_e": {"Ga90": 1.68}, "gap_eV": {"r²SCAN+rVV10": 3.03, "HSE06-D3(BJ)": 3.75}, "band_edges_from_the_vacuum_eV": {"r²SCAN+rVV10": {"highest_filled": -7.92, "lowest_empty": -4.89}, "HSE06-D3(BJ)": {"highest_filled": -8.5, "lowest_empty": -4.75}}, "dipole_e_Å": -2.03, "positions_Å": "N74 3.71 -0.10 14.73; N78 3.63 3.10 14.79; N81 6.39 1.68 14.70; Ga90 4.57 1.50 15.44; Cl107 2.76 0.96 17.29; Cl111 6.00 0.35 17.26"}, {"state": "the surface with 1 CH₃COO on its Ga atom and 1 Cl fewer", "formula": "Ga₄₈C₂H₁₂N₄₈O₂Cl₈", "other_starts_relaxed_by_dft_lie_higher_by_eV": [0.0, 0.07, 0.07], "bonded_neighbours_Å": {"Ga90": "O117 1.88, N81 1.92, N74 1.93, N78 1.93"}, "bonds_that_tie_it_to_the_surface_Å": {"Ga90": [1.92, 1.93, 1.93]}, "ligands'_bonds_to_metal_atoms_Å": ["CH₃COO: O114–Ga91 1.91, O117–Ga90 1.88"], "rise_from_its_starting_place_Å": -0.16, "bader_charges_e": {"Ga90": 1.75, "O114": -1.27, "O117": -1.27, "sum over the ligands": -0.65}, "gap_eV": {"r²SCAN+rVV10": 2.61, "HSE06-D3(BJ)": 3.35}, "dipole_e_Å": -1.82}, {"state": "the surface with 2 CH₃COO on its Ga atom and 2 Cl fewer", "formula": "Ga₄₈C₄H₁₅N₄₈O₄Cl₇", "other_starts_relaxed_by_dft_lie_higher_by_eV": [0.09, 0.16, 0.18, 0.2], "bonded_neighbours_Å": {"Ga90": "O123 1.85, O116 1.86, Cl110 2.13, Cl107 2.21"}, "bonds_that_tie_it_to_the_surface_Å": {"Ga90": [2.21]}, "ligands'_bonds_to_metal_atoms_Å": ["CH₃COO: O113–Ga86 1.92, O116–Ga90 1.86", "CH₃COO: O120–Ga88 1.93, O123–Ga90 1.85"], "rise_from_its_starting_place_Å": 2.99, "bader_charges_e": {"Ga90": 1.85, "O113": -1.26, "O116": -1.27, "O120": -1.26, "O123": -1.28, "sum over the ligands": -1.31}, "gap_eV": {"r²SCAN+rVV10": 1.99, "HSE06-D3(BJ)": 2.77}, "band_edges_from_the_vacuum_eV": {"r²SCAN+rVV10": {"highest_filled": -5.41, "lowest_empty": -3.42}, "HSE06-D3(BJ)": {"highest_filled": -5.97, "lowest_empty": -3.21}}, "dipole_e_Å": -1.15, "positions_Å": "Ga86 4.56 -1.51 15.29; Ga88 1.87 3.19 15.32; Ga90 5.28 1.97 18.43; Cl107 6.94 3.21 17.66; Cl110 5.39 2.01 20.56; O113 4.69 -1.72 17.19; C114 5.01 -0.85 18.02; C115 4.93 -1.20 19.47; O116 5.43 0.31 17.62; H117 4.79 -2.27 19.56; H118 5.83 -0.87 19.99; H119 4.08 -0.68 19.91; O120 1.68 3.22 17.23; C121 2.56 2.94 18.09; C122 2.15 2.86 19.51; O123 3.78 2.77 17.72; H124 2.69 3.62 20.08; H125 2.43 1.89 19.92; H126 1.08 3.01 19.59"}, {"state": "CH₃COOH", "formula": "C₂H₄O₂", "bonded_neighbours_Å": {"H1": "O2 0.97"}, "bader_charges_e": {"H1": 0.59, "O5": -1.23}}, {"state": "HCl", "formula": "HCl", "bonded_neighbours_Å": {"H1": "Cl2 1.28"}, "bader_charges_e": {"H1": 0.29, "Cl2": -0.29}}]}, "run_times": ["r²SCAN+rVV10 relaxation in our DFT code, with the learned potential PET-MAD choosing the steps, 10 runs (114 to 126 atoms): 87 to 277 s each on 16 vCPUs (AMD EPYC, Intel Xeon).", "r²SCAN+rVV10 single point in our DFT code, with a search for lower electronic states, 10 runs (114 to 126 atoms): 161 to 346 s each on 16 vCPUs (AMD EPYC, AMD EPYC 9755, Intel Xeon, Intel Xeon 6975P-C).", "search for low forms with the learned potential PET-MAD and D3(BJ), 4 runs (114 to 126 atoms): 1,243 to 4,119 s each on 16 vCPUs (AMD EPYC, Intel Xeon).", "rev-vdW-DF2 single point in our DFT code, with a search for lower electronic states, 3 runs (114 to 126 atoms): 105 to 235 s each on 16 vCPUs (AMD EPYC, Intel Xeon, Intel Xeon 6975P-C).", "RPBE single point in our DFT code, with a search for lower electronic states, 3 runs (114 to 126 atoms): 128 to 200 s each on 16 vCPUs (AMD EPYC, Intel Xeon 6975P-C).", "HSE06-D3(BJ) single point in our DFT code, with a search for lower electronic states, 3 runs (114 to 126 atoms): 27 to 33 s each on one H100.", "ωB97M-V single point in our DFT code, with a search for lower electronic states, 3 runs (114 to 126 atoms): 75 to 89 s each on one H100.", "search for a molecule's low forms with the learned potential OrbMol-v2, 2 runs (2 to 8 atoms): 9 to 14 s each on 8 vCPUs (AMD EPYC, Intel Xeon).", "r²SCAN+rVV10 relaxation of a molecule in our DFT code, with the learned potential OrbMol-v2 choosing the steps, 2 runs (2 to 8 atoms): 13 to 18 s each on 16 vCPUs (AMD EPYC).", "r²SCAN+rVV10 single point of a molecule in our DFT code, with a search for lower electronic states, 2 runs (2 to 8 atoms): 37 to 40 s each on 8 vCPUs (AMD EPYC).", "rev-vdW-DF2 single point of a molecule in our DFT code, with a search for lower electronic states, 2 runs (2 to 8 atoms): 21 to 25 s each on 8 vCPUs (AMD EPYC).", "RPBE single point of a molecule in our DFT code, with a search for lower electronic states, 2 runs (2 to 8 atoms): 9 to 12 s each on 8 vCPUs (AMD EPYC).", "HSE06-D3(BJ) single point of a molecule in our DFT code, with a search for lower electronic states, 2 runs (2 to 8 atoms): 17 to 28 s each on 8 vCPUs (AMD EPYC).", "ωB97M-V single point of a molecule in our DFT code, with a search for lower electronic states, 2 runs (2 to 8 atoms): 60 to 117 s each on 8 vCPUs (AMD EPYC)."]}